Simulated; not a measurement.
{"formula": "MnFeAl", "space_group": "Pnma", "property": "Bader charges", "method": {"name": "r²SCAN, with Bader's analysis of the density", "program": "our DFT code", "known_error": "In our tests on over 100 crystals, our DFT code's and VASP's mean charges of an element differed by 0.01 e in the median, and by about 0.3 e at most, in perchlorates, where our DFT code's match a calculation with all the electrons."}, "notes": ["Sites are numbered by element in the order of the structure's list, and are given only where an element's atoms differ by 0.05 e or more.", "A range is over the atoms of one site, which the magnetic order or its distortion makes unlike.", "A Bader charge is not an oxidation state: in a salt it's usually smaller, and in an alloy it also counts how the atoms share the space.", "Our own script averages the atoms' charges, and gives any maximum of the density on a bond between two like atoms of a non-metal or metalloid to those atoms.", "Electrons between the atoms, as in an electride, count as an atom's unless the density has a maximum there.", "The remaining notes are on the crystal's structure and ground state.", "r²SCAN puts the magnetic metals Cr, Fe and Co too low in energy beside many of their compounds, so one that has been made can seem unstable, most of all where that element is among its competing phases.", "r²SCAN can give a metal moments that are too large, or that the real one lacks, and can choose the wrong order.", "r²SCAN's large moments on Mn made several metals' volumes over 5% too large in our tests."], "caution": "The crystal's structure or ground state is in some doubt; see the notes after the results.", "structure": {"cell": {"a": 5.164, "b": 4.028, "c": 7.49}, "sites": [["Mn", "4c", 0.0521, 0.25, 0.2375], ["Fe", "4c", 0.1769, 0.25, 0.9036], ["Al", "4c", 0.1822, 0.25, 0.575]], "relaxed_in": "r²SCAN", "starting_structure": "a calculated one from the Open Quantum Materials Database"}, "values": {"mean_charges_e": {"Mn": 0.0, "Fe": -1.23, "Al": 1.22}, "charges_of_unlike_sites_e": {"Fe": {"from": -1.26, "to": -1.19}}, "mean_basin_volumes_Å3": {"Mn": 13.2, "Fe": 17.1, "Al": 8.7}}, "ground_state": {"method": "r²SCAN", "program": "our DFT code", "energy_above_hull_meV_per_atom": 69, "magnetic_order": "antiferromagnetic", "kind_of_order_is_decided_in_this_method": false}, "notes_on_the_results": {"notes": ["The remaining notes are on the crystal's structure and ground state.", "Another structure of this formula, one from Alexandria in space group P4/nmm, lies 25 meV per atom below the crystal.", "The magnetic order is undecided, since the lowest states are too close to rank with confidence.", "In its magnetic order, a distortion shifts atoms by up to 0.03 Å, which is averaged out in the structure that is given."]}, "run_times": {"this_property": ["Our DFT code, r²SCAN single point with Bader charges (24 atoms, 300 k-points, spin-polarised): 2.1 min on 16 vCPUs (AMD EPYC)."]}}